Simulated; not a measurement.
{"formula": "FrFeMo2O8", "space_group": "P-3", "property": "magnetocrystalline anisotropy and orbital moments", "method": {"name": "r²SCAN with spin–orbit coupling, in the projected form, by second variation", "program": "dft", "known_error": "On insulators with first-row d³ or high-spin d⁵ ions in our tests, it missed the measured anisotropy by up to 0.35 meV per magnetic atom. On eight of those in the DFT code, second variation missed by up to 0.13 meV, which was half of that crystal's measured value, and gave the wrong sign for one with a tiny anisotropy. r²SCAN has no unique form for spins that can tilt. On 60 random magnets with small cells, in the DFT code but with older PAW data and coarser k-meshes, the spin–orbit part in its multicollinear form, which we trust less, differed from the projected form's by a median of 21%, and had the other sign for 6. In the projected form, second variation came within 10% of self-consistent runs for 56 of the 58 of those that had both."}, "notes": ["These values belong to the calculated collinear order, which may well not be the real one, and another order would have others.", "With so heavy an element, second variation can be a third off a self-consistent result.", "The anisotropy is for 0 K, and includes the dipolar energy. We haven't tested the orbital moments against measurements.", "An element's sites are numbered as they come in the structure.", "The remaining notes are on the crystal's structure and ground state.", "Nearly all the compounds of Fr from which the hull is built are copies of like elements' compounds, so a missing competing phase is likelier than usual.", "In our tests on oxides, the gap in r²SCAN with a U missed measured ones by 0.5 eV on average, and was about as often too wide as too narrow.", "r²SCAN+U can choose the wrong magnetic order, or give one to a crystal that really has none."], "structure": {"cell": {"a": 5.569, "c": 8.487}, "sites": [["Fr", "1a", 0, 0, 0], ["Fe", "1b", 0, 0, 0.5], ["Mo", "2d", "1/3", "2/3", 0.3002], ["O", "2d", "1/3", "2/3", 0.0968], ["O", "6g", 0.0871, 0.3254, 0.3628]], "relaxed_in": "r²SCAN+U (U = 2.5 eV on Fe and 2.7 eV on Mo)", "starting_structure": "a guess, made by putting other elements into another crystal's structure, with its cell estimated from like compounds, by learned potentials and a fit to DFT's volumes"}, "values": {"anisotropy_constant_MJ_per_m3": -0.14, "anisotropy_energy_meV_per_magnetic_atom": -0.2, "easy_plane_at_right_angles_to": "[−0.09 −0.11 1]", "direction_is_clear_of_the_known_error": false, "orbital_moments_μB": {"spins along [−0.09 −0.11 1]": {"Fe": 0.011}, "spins along [1 −0.06 0.01]": {"Fe": 0.011}}}, "ground_state": {"method": "r²SCAN+U", "program": "dft", "energy_above_hull_meV_per_atom": 0, "magnetic_order": "antiferromagnetic"}, "notes_on_the_results": {"notes": ["In the calculated order, spins are opposed in 2/3 of the Fe–Fe pairs at 5.57 Å. The real crystal's pattern can be another.", "Spin–orbit coupling is added to the collinear state by second variation. In r²SCAN the spin moments within atomic spheres are Fe ±3.95, O2 ±0.07 μB. This calculation leaves out the U, so its moments and gap differ from the ground state's. Without spin–orbit coupling, and on a rough k-mesh, the gap is about 2.2 eV.", "The spins come out lying in the plane at right angles to [−0.09 −0.11 1]. Along [−0.09 −0.11 1] they cost 0.205 meV per magnetic atom more, so K = −0.144 MJ/m³. In our tests on insulators semilocal functionals have missed by as much as this K, so which direction is easiest is in some doubt. The order has less symmetry than the crystal, and this is for the domain whose spins are reversed by the shortest step along [110] and kept by that along a.", "In meV per magnetic atom, the energy along [1 −0.06 0.01] less that along [−0.09 −0.11 1] is made of −0.198 from spin–orbit coupling in second variation and −0.007 from the dipolar fields between the atoms (without a sample's shape). Half the change in each element's spin–orbit energy is Fr +0.009, Fe −0.092, Mo −0.119, O +0.005. That splits what two elements cause together equally between them, and would add up to the first part if second order were exact.", "Orbital moments are means over a site's atoms, projected on orthogonalised (Löwdin) atomic orbitals, in second variation, and positive where parallel to the atom's spin.", "The dipolar part is summed over the spin density of the run without spin–orbit coupling. It leaves out each atom's field on itself, taking an atom to be all the points that lie nearest to it. With touching spheres as the atoms, it would be −0.008 meV per magnetic atom, in place of −0.007.", "In its projected form, r²SCAN sees the spin density only along the direction that is being tested, so a tilt of the spins away from that direction has no exchange field.", "The finest k-mesh has 192 points, with a smearing of 0.05 eV. The directions are compared by their free energies at that smearing. The PAW data and the cutoff, of 594 eV, are the defaults of the DFT code."]}, "run_times": {"this_property": ["r²SCAN single point (24 atoms, 24 k-points, spin-polarised): 47 s on 8 vCPUs (Intel Xeon).", "NumPy and SciPy, dipolar sum over the spin density: 30 s on 8 vCPUs (Intel Xeon).", "r²SCAN single point with force-theorem magnetic anisotropy, continued from the converged state, 2 runs (24 atoms, 24 k-points, spin-polarised): 2.0 min and 7.2 min (192-point k-mesh for the non-self-consistent bands) on 8 vCPUs (Intel Xeon).", "Together these used 84 vCPU-minutes."]}}